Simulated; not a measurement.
{"material": "amorphous B₀.₇Sc₀.₃O₀.₉₁N₀.₃₉ on 4H-SiC", "family": "amorphous insulators on GaN and silicon carbide", "design": {"channel": "4H-SiC", "host": "B", "guest": "Sc", "share": 0.3, "nitrogen": 0.3}, "what": "one periodic stack of amorphous B₀.₇Sc₀.₃O₀.₉₁N₀.₃₉ and 4H-SiC(0001), with two interfaces", "formula": "Sc16B38C120H24N24O57Si120", "method": "Quenched from the melt with the learned potential PET-MAD, and partly relaxed in r²SCAN with the channel's inner planes held. The barriers use this stack's line-up, HSE06 edges for the channel, and dielectric-dependent PBE0 edges for the vibrating glass. The channel is two mirrored halves, whose backs are capped with hydrogen and face each other across a gap.", "check_against_measurements": {"summary": "Barriers for holes were compared with 18 photoemission values from three groups, mostly of simple oxides on GaN. A change of insulator within one group's values was 0.63 eV off, against 1.03 eV for predicting no change, but among the metal oxides alone it was hardly better than predicting no change. Barriers for electrons failed the same check (1.6 eV off, no better than no change), and oxynitrides, the interface's own dipole and the other properties are unchecked.", "properties": {"barrier for holes": {"bar": "missed, with an error in a change of 0.63 eV, where 0.5 was allowed and predicting no change gives 1.03", "least_change_taken_as_resolved": "0.65 eV"}}, "failed": {"barrier for electrons": "an error in a change of 1.63 eV, against a bar of 0.50 and 1.60 for predicting no change"}}, "known_limit": "Against 12 measured cases on GaN and SiC, ten of this method's conduction edges were within about 0.8 eV, as often high as low. MgO's was about 3 eV too low, and that of an oxide of Al and Ti 1.5 eV too high. So a change in the barrier for electrons between insulators was no better than predicting none.", "caveats": ["By our own rule, a cell is partly crystallised if its cations' strongest Bragg peak is over half a perfect crystal's. Glassy ones have 0.15 to 0.4 of it, and some lie between.", "The hybrid's gaps of these glasses can miss those of real films by about 2 eV either way. Silica's is 9.9 eV against a measured 8.9 (Afanas'ev and Stesmans, 2000), and MgO's barriers on GaN are 2.3 eV for holes and 0.1 for electrons, against a measured 1.2 and 2.8 (Supardan and colleagues, 2019)."], "quench_ps": 13.8, "partly_crystallised": false, "strongest_bragg_peak_of_the_cations": 0.18, "barriers_ev": {"electrons": 1.315, "holes": 1.72}, "r2scan_gap_at_one_k_point_ev": 2.853, "largest_force_left_ev_angstrom": 1.311, "structure_from_learned_potential": {"lattice_angstrom": [[9.228, 5.328, 0.0], [-9.228, 5.328, 0.0], [0.0, 0.0, 45.971]], "sites_fractional": [["Si", 0.0017, 0.5013, 0.5957], ["Si", 0.1686, 0.8323, 0.594], ["Si", 0.9963, 0.0019, 0.5978], ["Si", 0.1679, 0.3373, 0.5961], ["Si", 0.3297, 0.6748, 0.5964], ["Si", 0.3299, 0.1633, 0.5954], ["Si", 0.4904, 0.4963, 0.5943], ["Si", 0.6631, 0.8326, 0.5979], ["Si", 0.4979, 0.0085, 0.5979], ["Si", 0.6624, 0.3356, 0.5949], ["Si", 0.8321, 0.6671, 0.5894], ["Si", 0.8313, 0.1683, 0.601], ["C", 0.164, 0.6657, 0.5808], ["C", 0.3315, 0.0004, 0.5812], ["C", 0.1646, 0.1676, 0.5834], ["C", 0.3301, 0.506, 0.5819], ["C", 0.4998, 0.8386, 0.5841], ["C", 0.4951, 0.3328, 0.5816], ["C", 0.6626, 0.6649, 0.5832], ["C", 0.8291, 0.0003, 0.5841], ["C", 0.6681, 0.1705, 0.5835], ["C", 0.8333, 0.5008, 0.5822], ["C", 0.9997, 0.8353, 0.5831], ["C", 0.998, 0.3316, 0.5837], ["Si", 0.1669, 0.6661, 0.5406], ["Si", 0.3338, 0.0002, 0.5409], ["Si", 0.1659, 0.1669, 0.5418], ["Si", 0.332, 0.5011, 0.5411], ["Si", 0.5003, 0.8351, 0.5422], ["Si", 0.4985, 0.3324, 0.5409], ["Si", 0.6656, 0.6666, 0.5408], ["Si", 0.8322, 0.0011, 0.5425], ["Si", 0.6672, 0.1666, 0.5422], ["Si", 0.8335, 0.4997, 0.5405], ["Si", 0.0004, 0.8344, 0.5408], ["Si", 0.9993, 0.3321, 0.5421], ["C", 0.1667, 0.5, 0.5278], ["C", 0.3333, 0.8333, 0.5278], ["C", 0.1667, 1.0, 0.5278], ["C", 0.3333, 0.3333, 0.5278], ["C", 0.5, 0.6667, 0.5278], ["C", 0.5, 0.1667, 0.5278], ["C", 0.6667, 0.5, 0.5278], ["C", 0.8333, 0.8333, 0.5278], ["C", 0.6667, 1.0, 0.5278], ["C", 0.8333, 0.3333, 0.5278], ["C", 0.0, 0.6667, 0.5278], ["C", 0.0, 0.1667, 0.5278], ["Si", 0.1667, 0.5, 0.4866], ["Si", 0.3333, 0.8333, 0.4866], ["Si", 0.1667, 1.0, 0.4866], ["Si", 0.3333, 0.3333, 0.4866], ["Si", 0.5, 0.6667, 0.4866], ["Si", 0.5, 0.1667, 0.4866], ["Si", 0.6667, 0.5, 0.4866], ["Si", 0.8333, 0.8333, 0.4866], ["Si", 0.6667, 1.0, 0.4866], ["Si", 0.8333, 0.3333, 0.4866], ["Si", 0.0, 0.6667, 0.4866], ["Si", 0.0, 0.1667, 0.4866], ["C", 0.1667, 0.6667, 0.4729], ["C", 0.3333, 0.0, 0.4729], ["C", 0.1667, 0.1667, 0.4729], ["C", 0.3333, 0.5, 0.4729], ["C", 0.5, 0.8333, 0.4729], ["C", 0.5, 0.3333, 0.4729], ["C", 0.6667, 0.6667, 0.4729], ["C", 0.8333, 0.0, 0.4729], ["C", 0.6667, 0.1667, 0.4729], ["C", 0.8333, 0.5, 0.4729], ["C", 0.0, 0.8333, 0.4729], ["C", 0.0, 0.3333, 0.4729], ["Si", 0.1667, 0.6667, 0.4318], ["Si", 0.3333, 0.0, 0.4318], ["Si", 0.1667, 0.1667, 0.4318], ["Si", 0.3333, 0.5, 0.4318], ["Si", 0.5, 0.8333, 0.4318], ["Si", 0.5, 0.3333, 0.4318], ["Si", 0.6667, 0.6667, 0.4318], ["Si", 0.8333, 0.0, 0.4318], ["Si", 0.6667, 0.1667, 0.4318], ["Si", 0.8333, 0.5, 0.4318], ["Si", 0.0, 0.8333, 0.4318], ["Si", 0.0, 0.3333, 0.4318], ["C", 1.0, 0.5, 0.4182], ["C", 0.1667, 0.8333, 0.4182], ["C", 0.0, 0.0, 0.4182], ["C", 0.1667, 0.3333, 0.4182], ["C", 0.3333, 0.6667, 0.4182], ["C", 0.3333, 0.1667, 0.4182], ["C", 0.5, 0.5, 0.4182], ["C", 0.6667, 0.8333, 0.4182], ["C", 0.5, 1.0, 0.4182], ["C", 0.6667, 0.3333, 0.4182], ["C", 0.8333, 0.6667, 0.4182], ["C", 0.8333, 0.1667, 0.4182], ["Si", 1.0, 0.5, 0.377], ["Si", 0.1667, 0.8333, 0.377], ["Si", 0.0, 0.0, 0.377], ["Si", 0.1667, 0.3333, 0.377], ["Si", 0.3333, 0.6667, 0.377], ["Si", 0.3333, 0.1667, 0.377], ["Si", 0.5, 0.5, 0.377], ["Si", 0.6667, 0.8333, 0.377], ["Si", 0.5, 1.0, 0.377], ["Si", 0.6667, 0.3333, 0.377], ["Si", 0.8333, 0.6667, 0.377], ["Si", 0.8333, 0.1667, 0.377], ["C", 0.1667, 0.6667, 0.3633], ["C", 0.3333, 0.0, 0.3633], ["C", 0.1667, 0.1667, 0.3633], ["C", 0.3333, 0.5, 0.3633], ["C", 0.5, 0.8333, 0.3633], ["C", 0.5, 0.3333, 0.3633], ["C", 0.6667, 0.6667, 0.3633], ["C", 0.8333, 0.0, 0.3633], ["C", 0.6667, 0.1667, 0.3633], ["C", 0.8333, 0.5, 0.3633], ["C", 0.0, 0.8333, 0.3633], ["C", 0.0, 0.3333, 0.3633], ["H", 0.1667, 0.6667, 0.34], ["H", 0.3333, 0.0, 0.34], ["H", 0.1667, 0.1667, 0.34], ["H", 0.3333, 0.5, 0.34], ["H", 0.5, 0.8333, 0.34], ["H", 0.5, 0.3333, 0.34], ["H", 0.6667, 0.6667, 0.34], ["H", 0.8333, 0.0, 0.34], ["H", 0.6667, 0.1667, 0.34], ["H", 0.8333, 0.5, 0.34], ["H", 0.0, 0.8333, 0.34], ["H", 0.0, 0.3333, 0.34], ["Si", 0.0054, 0.5002, 0.9991], ["Si", 0.1712, 0.836, 0.9989], ["Si", 0.9967, 0.9978, 0.0], ["Si", 0.1663, 0.3342, 0.0004], ["Si", 0.332, 0.6582, 0.0009], ["Si", 0.3356, 0.1709, 0.0003], ["Si", 0.4995, 0.4987, 0.0024], ["Si", 0.6666, 0.8317, 0.0013], ["Si", 0.5023, 0.9971, 0.0009], ["Si", 0.6599, 0.3262, 0.0006], ["Si", 0.8372, 0.6636, 0.999], ["Si", 0.8339, 0.1692, 0.9998], ["C", 0.1694, 0.6683, 0.0133], ["C", 0.3359, 0.0016, 0.0131], ["C", 0.1647, 0.1653, 0.0128], ["C", 0.3323, 0.4955, 0.0155], ["C", 0.4976, 0.828, 0.014], ["C", 0.5011, 0.3343, 0.015], ["C", 0.6707, 0.6655, 0.0136], ["C", 0.8329, 0.0004, 0.0137], ["C", 0.6662, 0.1647, 0.0144], ["C", 0.8332, 0.495, 0.0117], ["C", 0.0015, 0.8323, 0.0127], ["C", 0.0014, 0.3336, 0.014], ["Si", 0.1673, 0.6673, 0.0545], ["Si", 0.3336, 0.0001, 0.0545], ["Si", 0.1662, 0.1666, 0.0545], ["Si", 0.3326, 0.499, 0.0557], ["Si", 0.4992, 0.8323, 0.055], ["Si", 0.5002, 0.3334, 0.0555], ["Si", 0.668, 0.6667, 0.0549], ["Si", 0.8334, 0.0004, 0.0548], ["Si", 0.6666, 0.1664, 0.0551], ["Si", 0.8334, 0.499, 0.0541], ["Si", 0.0002, 0.8331, 0.0544], ["Si", 0.0003, 0.3335, 0.0548], ["C", 0.1667, 0.5, 0.0683], ["C", 0.3333, 0.8333, 0.0683], ["C", 0.1667, 1.0, 0.0683], ["C", 0.3333, 0.3333, 0.0683], ["C", 0.5, 0.6667, 0.0683], ["C", 0.5, 0.1667, 0.0683], ["C", 0.6667, 0.5, 0.0683], ["C", 0.8333, 0.8333, 0.0683], ["C", 0.6667, 1.0, 0.0683], ["C", 0.8333, 0.3333, 0.0683], ["C", 0.0, 0.6667, 0.0683], ["C", 0.0, 0.1667, 0.0683], ["Si", 0.1667, 0.5, 0.1095], ["Si", 0.3333, 0.8333, 0.1095], ["Si", 0.1667, 1.0, 0.1095], ["Si", 0.3333, 0.3333, 0.1095], ["Si", 0.5, 0.6667, 0.1095], ["Si", 0.5, 0.1667, 0.1095], ["Si", 0.6667, 0.5, 0.1095], ["Si", 0.8333, 0.8333, 0.1095], ["Si", 0.6667, 1.0, 0.1095], ["Si", 0.8333, 0.3333, 0.1095], ["Si", 0.0, 0.6667, 0.1095], ["Si", 0.0, 0.1667, 0.1095], ["C", 0.1667, 0.6667, 0.1233], ["C", 0.3333, 0.0, 0.1233], ["C", 0.1667, 0.1667, 0.1233], ["C", 0.3333, 0.5, 0.1233], ["C", 0.5, 0.8333, 0.1233], ["C", 0.5, 0.3333, 0.1233], ["C", 0.6667, 0.6667, 0.1233], ["C", 0.8333, 0.0, 0.1233], ["C", 0.6667, 0.1667, 0.1233], ["C", 0.8333, 0.5, 0.1233], ["C", 0.0, 0.8333, 0.1233], ["C", 0.0, 0.3333, 0.1233], ["Si", 0.1667, 0.6667, 0.1643], ["Si", 0.3333, 0.0, 0.1643], ["Si", 0.1667, 0.1667, 0.1643], ["Si", 0.3333, 0.5, 0.1643], ["Si", 0.5, 0.8333, 0.1643], ["Si", 0.5, 0.3333, 0.1643], ["Si", 0.6667, 0.6667, 0.1643], ["Si", 0.8333, 0.0, 0.1643], ["Si", 0.6667, 0.1667, 0.1643], ["Si", 0.8333, 0.5, 0.1643], ["Si", 0.0, 0.8333, 0.1643], ["Si", 0.0, 0.3333, 0.1643], ["C", 1.0, 0.5, 0.1779], ["C", 0.1667, 0.8333, 0.1779], ["C", 0.0, 0.0, 0.1779], ["C", 0.1667, 0.3333, 0.1779], ["C", 0.3333, 0.6667, 0.1779], ["C", 0.3333, 0.1667, 0.1779], ["C", 0.5, 0.5, 0.1779], ["C", 0.6667, 0.8333, 0.1779], ["C", 0.5, 1.0, 0.1779], ["C", 0.6667, 0.3333, 0.1779], ["C", 0.8333, 0.6667, 0.1779], ["C", 0.8333, 0.1667, 0.1779], ["Si", 1.0, 0.5, 0.2191], ["Si", 0.1667, 0.8333, 0.2191], ["Si", 0.0, 0.0, 0.2191], ["Si", 0.1667, 0.3333, 0.2191], ["Si", 0.3333, 0.6667, 0.2191], ["Si", 0.3333, 0.1667, 0.2191], ["Si", 0.5, 0.5, 0.2191], ["Si", 0.6667, 0.8333, 0.2191], ["Si", 0.5, 1.0, 0.2191], ["Si", 0.6667, 0.3333, 0.2191], ["Si", 0.8333, 0.6667, 0.2191], ["Si", 0.8333, 0.1667, 0.2191], ["C", 0.1667, 0.6667, 0.2328], ["C", 0.3333, 0.0, 0.2328], ["C", 0.1667, 0.1667, 0.2328], ["C", 0.3333, 0.5, 0.2328], ["C", 0.5, 0.8333, 0.2328], ["C", 0.5, 0.3333, 0.2328], ["C", 0.6667, 0.6667, 0.2328], ["C", 0.8333, 0.0, 0.2328], ["C", 0.6667, 0.1667, 0.2328], ["C", 0.8333, 0.5, 0.2328], ["C", 0.0, 0.8333, 0.2328], ["C", 0.0, 0.3333, 0.2328], ["H", 0.1667, 0.6667, 0.2561], ["H", 0.3333, 0.0, 0.2561], ["H", 0.1667, 0.1667, 0.2561], ["H", 0.3333, 0.5, 0.2561], ["H", 0.5, 0.8333, 0.2561], ["H", 0.5, 0.3333, 0.2561], ["H", 0.6667, 0.6667, 0.2561], ["H", 0.8333, 0.0, 0.2561], ["H", 0.6667, 0.1667, 0.2561], ["H", 0.8333, 0.5, 0.2561], ["H", 0.0, 0.8333, 0.2561], ["H", 0.0, 0.3333, 0.2561], ["N", 0.2911, 0.2865, 0.7774], ["N", 0.3312, 0.6209, 0.9632], ["O", 0.3917, 0.382, 0.8488], ["N", 0.6716, 0.8897, 0.8141], ["O", 0.4627, 0.1631, 0.6743], ["N", 0.2261, 0.7733, 0.6757], ["O", 0.9176, 0.5559, 0.9228], ["B", 0.3709, 0.5299, 0.718], ["B", 0.0782, 0.934, 0.9], ["N", 0.2083, 0.9862, 0.9184], ["B", 0.8476, 0.6287, 0.934], ["O", 0.0346, 0.8115, 0.8836], ["B", 0.3425, 0.1264, 0.9127], ["O", 0.8105, 0.2023, 0.8249], ["N", 0.786, 0.7818, 0.6868], ["N", 0.8329, 0.1689, 0.6391], ["B", 0.9274, 0.0047, 0.8726], ["Sc", 0.8274, 0.9694, 0.6583], ["Sc", 0.0905, 0.9544, 0.8179], ["Sc", 0.2104, 0.2191, 0.8662], ["B", 0.3537, 0.312, 0.7475], ["B", 0.1576, 0.5315, 0.8007], ["B", 0.6584, 0.9085, 0.8911], ["B", 0.0337, 0.6015, 0.7253], ["O", 0.4884, 0.6566, 0.709], ["Sc", 0.6374, 0.0643, 0.8045], ["O", 0.0118, 0.0555, 0.8476], ["Sc", 0.7265, 0.7949, 0.7783], ["N", 0.1615, 0.3987, 0.8081], ["O", 0.774, 0.3039, 0.762], ["O", 0.6578, 0.3534, 0.6295], ["O", 0.0043, 0.3442, 0.7457], ["N", 0.1076, 0.7493, 0.7179], ["O", 0.1812, 0.8223, 0.6288], ["B", 0.9138, 0.3925, 0.7541], ["B", 0.6979, 0.5318, 0.7521], ["B", 0.483, 0.2271, 0.9498], ["B", 0.1739, 0.4939, 0.952], ["B", 0.1833, 0.4583, 0.8931], ["O", 0.5698, 0.5904, 0.88], ["O", 0.0352, 0.5305, 0.8105], ["O", 0.3829, 0.8602, 0.7214], ["Sc", 0.5297, 0.2752, 0.7115], ["B", 0.7176, 0.4281, 0.655], ["N", 0.1281, 0.4889, 0.9196], ["B", 0.0937, 0.4195, 0.7207], ["B", 0.2313, 0.8799, 0.9354], ["O", 0.4944, 0.5085, 0.9665], ["B", 0.381, 0.0985, 0.8269], ["N", 0.4884, 0.1737, 0.9218], ["N", 0.7706, 0.6809, 0.9168], ["O", 0.6635, 0.9628, 0.6859], ["O", 0.2679, 0.6377, 0.7858], ["B", 0.4236, 0.1149, 0.6459], ["Sc", 0.5693, 0.6394, 0.6679], ["B", 0.2508, 0.7669, 0.6453], ["O", 0.3541, 0.4603, 0.6735], ["N", 0.046, 0.5071, 0.9632], ["O", 0.5067, 0.1058, 0.8306], ["O", 0.5174, 0.7908, 0.8871], ["Sc", 0.6705, 0.1476, 0.9378], ["N", 0.7695, 0.9355, 0.8686], ["N", 0.3362, 0.5266, 0.8846], ["Sc", 0.1649, 0.1651, 0.9412], ["B", 0.7214, 0.9102, 0.8402], ["O", 0.6588, 0.8095, 0.6333], ["B", 0.4401, 0.5828, 0.9531], ["N", 0.4876, 0.0344, 0.6342], ["O", 0.1773, 0.8483, 0.9634], ["O", 0.3935, 0.4136, 0.7268], ["B", 0.3342, 0.1697, 0.7747], ["O", 0.6238, 0.2976, 0.9647], ["B", 0.8259, 0.6819, 0.6752], ["O", 0.6476, 0.1796, 0.7184], ["O", 0.7974, 0.6194, 0.8664], ["B", 0.4739, 0.6456, 0.8963], ["B", 0.2297, 0.3452, 0.7936], ["B", 0.2619, 0.7983, 0.7067], ["O", 0.9656, 0.5446, 0.7523], ["O", 0.0026, 0.505, 0.6307], ["O", 0.9908, 0.7476, 0.8347], ["O", 0.7675, 0.8599, 0.7363], ["O", 0.1532, 0.8182, 0.7873], ["O", 0.6606, 0.8271, 0.966], ["B", 0.695, 0.1736, 0.7455], ["B", 0.0874, 0.748, 0.686], ["O", 0.0924, 0.3439, 0.8741], ["Sc", 0.6405, 0.1179, 0.6684], ["O", 0.0257, 0.4946, 0.706], ["O", 0.9671, 0.7125, 0.6712], ["O", 0.3176, 0.6959, 0.6323], ["O", 0.4966, 0.6442, 0.9266], ["B", 0.9405, 0.7246, 0.8623], ["N", 0.9566, 0.0277, 0.7026], ["N", 0.3161, 0.065, 0.7958], ["O", 0.6765, 0.4724, 0.7273], ["O", 0.5152, 0.9934, 0.9652], ["O", 0.3017, 0.2302, 0.9047], ["O", 0.8553, 0.665, 0.9634], ["O", 0.2779, 0.0896, 0.8462], ["O", 0.987, 0.9913, 0.6324], ["O", 0.3001, 0.8205, 0.9226], ["B", 0.4243, 0.4849, 0.8678], ["O", 0.0662, 0.3025, 0.6974], ["O", 0.4073, 0.8934, 0.786], ["O", 0.9328, 0.8674, 0.7903], ["N", 0.0003, 0.0142, 0.9], ["O", 0.3391, 0.1593, 0.631], ["O", 0.5061, 0.7528, 0.7661], ["O", 0.1685, 0.3491, 0.9634], ["O", 0.9907, 0.0015, 0.9637], ["B", 0.8393, 0.8842, 0.7104], ["Sc", 0.5715, 0.8698, 0.7251], ["B", 0.3957, 0.7572, 0.7788], ["B", 0.7167, 0.6276, 0.8888], ["B", 0.0177, 0.5188, 0.9333], ["Sc", 0.8138, 0.8884, 0.9354], ["O", 0.46, 0.4903, 0.6295], ["N", 0.3852, 0.1957, 0.7454], ["B", 0.3274, 0.4271, 0.6458], ["Sc", 0.4727, 0.8269, 0.9365], ["O", 0.2409, 0.5154, 0.7256], ["Sc", 0.9596, 0.3708, 0.6619], ["Sc", 0.9427, 0.6681, 0.7914], ["O", 0.7694, 0.3591, 0.673], ["O", 0.6647, 0.0493, 0.7586], ["N", 0.6902, 0.9837, 0.9173], ["N", 0.7112, 0.5541, 0.6622], ["O", 0.8278, 0.1795, 0.9649], ["B", 0.2919, 0.9181, 0.7878], ["N", 0.3492, 0.1971, 0.9638], ["B", 0.0161, 0.1654, 0.7028], ["O", 0.1928, 0.3568, 0.6322], ["N", 0.7275, 0.5974, 0.7774], ["Sc", 0.9854, 0.3499, 0.8368]]}, "structure_after_r2scan": {"lattice_angstrom": [[9.228, 5.328, 0.0], [-9.228, 5.328, 0.0], [0.0, 0.0, 45.971]], "sites_fractional": [["Si", 0.9984, 0.4976, 0.5963], ["Si", 0.1648, 0.8287, 0.5945], ["Si", 0.9978, 0.9967, 0.5972], ["Si", 0.167, 0.3333, 0.596], ["Si", 0.3288, 0.6717, 0.5959], ["Si", 0.3304, 0.1614, 0.5955], ["Si", 0.4903, 0.4969, 0.5949], ["Si", 0.663, 0.8304, 0.596], ["Si", 0.4944, 0.0025, 0.5966], ["Si", 0.6624, 0.3326, 0.594], ["Si", 0.8207, 0.6541, 0.6001], ["Si", 0.8278, 0.1649, 0.6011], ["C", 0.1619, 0.6623, 0.5812], ["C", 0.3283, 0.9973, 0.581], ["C", 0.1649, 0.165, 0.5832], ["C", 0.3287, 0.5028, 0.5821], ["C", 0.4984, 0.8351, 0.5832], ["C", 0.4946, 0.3323, 0.5821], ["C", 0.6615, 0.6616, 0.5836], ["C", 0.8305, 0.9994, 0.584], ["C", 0.6653, 0.1663, 0.5831], ["C", 0.8312, 0.4989, 0.5829], ["C", 0.9927, 0.8257, 0.5849], ["C", 0.9966, 0.3286, 0.5843], ["Si", 0.1659, 0.6654, 0.5409], ["Si", 0.3327, 0.9996, 0.5409], ["Si", 0.1662, 0.1662, 0.5417], ["Si", 0.3322, 0.5009, 0.5411], ["Si", 0.4998, 0.8341, 0.5417], ["Si", 0.4986, 0.3329, 0.5411], ["Si", 0.6665, 0.6655, 0.5418], ["Si", 0.8328, 0.001, 0.5423], ["Si", 0.6671, 0.1661, 0.5419], ["Si", 0.8336, 0.501, 0.5416], ["Si", 0.9975, 0.8308, 0.5423], ["Si", 0.9988, 0.3316, 0.5422], ["C", 0.1667, 0.5, 0.5278], ["C", 0.3333, 0.8333, 0.5278], ["C", 0.1667, 1.0, 0.5278], ["C", 0.3333, 0.3333, 0.5278], ["C", 0.5, 0.6667, 0.5278], ["C", 0.5, 0.1667, 0.5278], ["C", 0.6667, 0.5, 0.5278], ["C", 0.8333, 0.8333, 0.5278], ["C", 0.6667, 1.0, 0.5278], ["C", 0.8333, 0.3333, 0.5278], ["C", 0.0, 0.6667, 0.5278], ["C", 0.0, 0.1667, 0.5278], ["Si", 0.1667, 0.5, 0.4866], ["Si", 0.3333, 0.8333, 0.4866], ["Si", 0.1667, 1.0, 0.4866], ["Si", 0.3333, 0.3333, 0.4866], ["Si", 0.5, 0.6667, 0.4866], ["Si", 0.5, 0.1667, 0.4866], ["Si", 0.6667, 0.5, 0.4866], ["Si", 0.8333, 0.8333, 0.4866], ["Si", 0.6667, 1.0, 0.4866], ["Si", 0.8333, 0.3333, 0.4866], ["Si", 0.0, 0.6667, 0.4866], ["Si", 0.0, 0.1667, 0.4866], ["C", 0.1667, 0.6667, 0.4729], ["C", 0.3333, 0.0, 0.4729], ["C", 0.1667, 0.1667, 0.4729], ["C", 0.3333, 0.5, 0.4729], ["C", 0.5, 0.8333, 0.4729], ["C", 0.5, 0.3333, 0.4729], ["C", 0.6667, 0.6667, 0.4729], ["C", 0.8333, 0.0, 0.4729], ["C", 0.6667, 0.1667, 0.4729], ["C", 0.8333, 0.5, 0.4729], ["C", 0.0, 0.8333, 0.4729], ["C", 0.0, 0.3333, 0.4729], ["Si", 0.1667, 0.6667, 0.4318], ["Si", 0.3333, 0.0, 0.4318], ["Si", 0.1667, 0.1667, 0.4318], ["Si", 0.3333, 0.5, 0.4318], ["Si", 0.5, 0.8333, 0.4318], ["Si", 0.5, 0.3333, 0.4318], ["Si", 0.6667, 0.6667, 0.4318], ["Si", 0.8333, 0.0, 0.4318], ["Si", 0.6667, 0.1667, 0.4318], ["Si", 0.8333, 0.5, 0.4318], ["Si", 0.0, 0.8333, 0.4318], ["Si", 0.0, 0.3333, 0.4318], ["C", 1.0, 0.5, 0.4182], ["C", 0.1667, 0.8333, 0.4182], ["C", 0.0, 0.0, 0.4182], ["C", 0.1667, 0.3333, 0.4182], ["C", 0.3333, 0.6667, 0.4182], ["C", 0.3333, 0.1667, 0.4182], ["C", 0.5, 0.5, 0.4182], ["C", 0.6667, 0.8333, 0.4182], ["C", 0.5, 1.0, 0.4182], ["C", 0.6667, 0.3333, 0.4182], ["C", 0.8333, 0.6667, 0.4182], ["C", 0.8333, 0.1667, 0.4182], ["Si", 1.0, 0.5, 0.377], ["Si", 0.1667, 0.8333, 0.377], ["Si", 0.0, 0.0, 0.377], ["Si", 0.1667, 0.3333, 0.377], ["Si", 0.3333, 0.6667, 0.377], ["Si", 0.3333, 0.1667, 0.377], ["Si", 0.5, 0.5, 0.377], ["Si", 0.6667, 0.8333, 0.377], ["Si", 0.5, 1.0, 0.377], ["Si", 0.6667, 0.3333, 0.377], ["Si", 0.8333, 0.6667, 0.377], ["Si", 0.8333, 0.1667, 0.377], ["C", 0.1667, 0.6667, 0.3633], ["C", 0.3333, 0.0, 0.3633], ["C", 0.1667, 0.1667, 0.3633], ["C", 0.3333, 0.5, 0.3633], ["C", 0.5, 0.8333, 0.3633], ["C", 0.5, 0.3333, 0.3633], ["C", 0.6667, 0.6667, 0.3633], ["C", 0.8333, 0.0, 0.3633], ["C", 0.6667, 0.1667, 0.3633], ["C", 0.8333, 0.5, 0.3633], ["C", 0.0, 0.8333, 0.3633], ["C", 0.0, 0.3333, 0.3633], ["H", 0.1667, 0.6667, 0.34], ["H", 0.3333, 0.0, 0.34], ["H", 0.1667, 0.1667, 0.34], ["H", 0.3333, 0.5, 0.34], ["H", 0.5, 0.8333, 0.34], ["H", 0.5, 0.3333, 0.34], ["H", 0.6667, 0.6667, 0.34], ["H", 0.8333, 0.0, 0.34], ["H", 0.6667, 0.1667, 0.34], ["H", 0.8333, 0.5, 0.34], ["H", 0.0, 0.8333, 0.34], ["H", 0.0, 0.3333, 0.34], ["Si", 0.0065, 0.5006, 0.9985], ["Si", 0.1717, 0.837, 0.9986], ["Si", 0.9984, 0.9992, 0.9996], ["Si", 0.1673, 0.3348, 0.0002], ["Si", 0.3331, 0.659, 0.0005], ["Si", 0.3375, 0.1715, 1.0], ["Si", 0.5007, 0.4999, 0.0021], ["Si", 0.6673, 0.8323, 0.0013], ["Si", 0.5039, 0.998, 0.0005], ["Si", 0.6615, 0.3275, 0.0007], ["Si", 0.8378, 0.6646, 0.9985], ["Si", 0.8347, 0.1698, 0.0], ["C", 0.1698, 0.6691, 0.0129], ["C", 0.3369, 0.0019, 0.013], ["C", 0.1663, 0.1662, 0.0125], ["C", 0.333, 0.4961, 0.0153], ["C", 0.4986, 0.829, 0.0139], ["C", 0.5022, 0.3354, 0.0148], ["C", 0.6716, 0.6662, 0.0135], ["C", 0.8341, 0.001, 0.0136], ["C", 0.6671, 0.1656, 0.0144], ["C", 0.8345, 0.4964, 0.0114], ["C", 0.0021, 0.8331, 0.0124], ["C", 0.0024, 0.3344, 0.0138], ["Si", 0.1675, 0.6674, 0.0543], ["Si", 0.3339, 0.0001, 0.0543], ["Si", 0.1663, 0.1667, 0.0544], ["Si", 0.3327, 0.499, 0.0555], ["Si", 0.4991, 0.8323, 0.0549], ["Si", 0.5003, 0.3336, 0.0553], ["Si", 0.6682, 0.6666, 0.0547], ["Si", 0.8336, 0.0004, 0.0546], ["Si", 0.6666, 0.1664, 0.055], ["Si", 0.8336, 0.499, 0.0539], ["Si", 0.0002, 0.8332, 0.0541], ["Si", 0.0005, 0.3336, 0.0546], ["C", 0.1667, 0.5, 0.0683], ["C", 0.3333, 0.8333, 0.0683], ["C", 0.1667, 1.0, 0.0683], ["C", 0.3333, 0.3333, 0.0683], ["C", 0.5, 0.6667, 0.0683], ["C", 0.5, 0.1667, 0.0683], ["C", 0.6667, 0.5, 0.0683], ["C", 0.8333, 0.8333, 0.0683], ["C", 0.6667, 1.0, 0.0683], ["C", 0.8333, 0.3333, 0.0683], ["C", 0.0, 0.6667, 0.0683], ["C", 0.0, 0.1667, 0.0683], ["Si", 0.1667, 0.5, 0.1095], ["Si", 0.3333, 0.8333, 0.1095], ["Si", 0.1667, 1.0, 0.1095], ["Si", 0.3333, 0.3333, 0.1095], ["Si", 0.5, 0.6667, 0.1095], ["Si", 0.5, 0.1667, 0.1095], ["Si", 0.6667, 0.5, 0.1095], ["Si", 0.8333, 0.8333, 0.1095], ["Si", 0.6667, 1.0, 0.1095], ["Si", 0.8333, 0.3333, 0.1095], ["Si", 0.0, 0.6667, 0.1095], ["Si", 0.0, 0.1667, 0.1095], ["C", 0.1667, 0.6667, 0.1233], ["C", 0.3333, 0.0, 0.1233], ["C", 0.1667, 0.1667, 0.1233], ["C", 0.3333, 0.5, 0.1233], ["C", 0.5, 0.8333, 0.1233], ["C", 0.5, 0.3333, 0.1233], ["C", 0.6667, 0.6667, 0.1233], ["C", 0.8333, 0.0, 0.1233], ["C", 0.6667, 0.1667, 0.1233], ["C", 0.8333, 0.5, 0.1233], ["C", 0.0, 0.8333, 0.1233], ["C", 0.0, 0.3333, 0.1233], ["Si", 0.1667, 0.6667, 0.1643], ["Si", 0.3333, 0.0, 0.1643], ["Si", 0.1667, 0.1667, 0.1643], ["Si", 0.3333, 0.5, 0.1643], ["Si", 0.5, 0.8333, 0.1643], ["Si", 0.5, 0.3333, 0.1643], ["Si", 0.6667, 0.6667, 0.1643], ["Si", 0.8333, 0.0, 0.1643], ["Si", 0.6667, 0.1667, 0.1643], ["Si", 0.8333, 0.5, 0.1643], ["Si", 0.0, 0.8333, 0.1643], ["Si", 0.0, 0.3333, 0.1643], ["C", 1.0, 0.5, 0.1779], ["C", 0.1667, 0.8333, 0.1779], ["C", 0.0, 0.0, 0.1779], ["C", 0.1667, 0.3333, 0.1779], ["C", 0.3333, 0.6667, 0.1779], ["C", 0.3333, 0.1667, 0.1779], ["C", 0.5, 0.5, 0.1779], ["C", 0.6667, 0.8333, 0.1779], ["C", 0.5, 1.0, 0.1779], ["C", 0.6667, 0.3333, 0.1779], ["C", 0.8333, 0.6667, 0.1779], ["C", 0.8333, 0.1667, 0.1779], ["Si", 1.0, 0.5, 0.2191], ["Si", 0.1667, 0.8333, 0.2191], ["Si", 0.0, 0.0, 0.2191], ["Si", 0.1667, 0.3333, 0.2191], ["Si", 0.3333, 0.6667, 0.2191], ["Si", 0.3333, 0.1667, 0.2191], ["Si", 0.5, 0.5, 0.2191], ["Si", 0.6667, 0.8333, 0.2191], ["Si", 0.5, 1.0, 0.2191], ["Si", 0.6667, 0.3333, 0.2191], ["Si", 0.8333, 0.6667, 0.2191], ["Si", 0.8333, 0.1667, 0.2191], ["C", 0.1667, 0.6667, 0.2328], ["C", 0.3333, 0.0, 0.2328], ["C", 0.1667, 0.1667, 0.2328], ["C", 0.3333, 0.5, 0.2328], ["C", 0.5, 0.8333, 0.2328], ["C", 0.5, 0.3333, 0.2328], ["C", 0.6667, 0.6667, 0.2328], ["C", 0.8333, 0.0, 0.2328], ["C", 0.6667, 0.1667, 0.2328], ["C", 0.8333, 0.5, 0.2328], ["C", 0.0, 0.8333, 0.2328], ["C", 0.0, 0.3333, 0.2328], ["H", 0.1667, 0.6667, 0.2561], ["H", 0.3333, 0.0, 0.2561], ["H", 0.1667, 0.1667, 0.2561], ["H", 0.3333, 0.5, 0.2561], ["H", 0.5, 0.8333, 0.2561], ["H", 0.5, 0.3333, 0.2561], ["H", 0.6667, 0.6667, 0.2561], ["H", 0.8333, 0.0, 0.2561], ["H", 0.6667, 0.1667, 0.2561], ["H", 0.8333, 0.5, 0.2561], ["H", 0.0, 0.8333, 0.2561], ["H", 0.0, 0.3333, 0.2561], ["N", 0.3154, 0.2829, 0.7682], ["N", 0.333, 0.6223, 0.9627], ["O", 0.3974, 0.3856, 0.8484], ["N", 0.6873, 0.8886, 0.8123], ["O", 0.4738, 0.1553, 0.6736], ["N", 0.2464, 0.7815, 0.6757], ["O", 0.9199, 0.5576, 0.9224], ["B", 0.3689, 0.4906, 0.7062], ["B", 0.0893, 0.9419, 0.8984], ["N", 0.2146, 0.9912, 0.9181], ["B", 0.8511, 0.632, 0.9334], ["O", 0.0449, 0.8178, 0.8826], ["B", 0.3509, 0.1305, 0.9125], ["O", 0.8248, 0.2009, 0.8192], ["N", 0.7912, 0.7659, 0.6819], ["N", 0.8211, 0.1617, 0.6403], ["B", 0.9397, 0.0143, 0.8701], ["Sc", 0.8408, 0.9764, 0.6559], ["Sc", 0.1055, 0.9558, 0.8149], ["Sc", 0.2203, 0.2167, 0.8656], ["B", 0.386, 0.2997, 0.7391], ["B", 0.1706, 0.5186, 0.7958], ["B", 0.6679, 0.9144, 0.8902], ["B", 0.0468, 0.5938, 0.7244], ["O", 0.4935, 0.6335, 0.7071], ["Sc", 0.6493, 0.0616, 0.8003], ["O", 0.0211, 0.063, 0.8443], ["Sc", 0.741, 0.7847, 0.7776], ["N", 0.1819, 0.3884, 0.8004], ["O", 0.7784, 0.2896, 0.757], ["O", 0.6611, 0.3424, 0.6293], ["O", 0.0098, 0.3302, 0.7432], ["N", 0.118, 0.7422, 0.7173], ["O", 0.1862, 0.8184, 0.6291], ["B", 0.9209, 0.3804, 0.7514], ["B", 0.7193, 0.5332, 0.7519], ["B", 0.4881, 0.2287, 0.9498], ["B", 0.1758, 0.4938, 0.9513], ["B", 0.1883, 0.4598, 0.8917], ["O", 0.5755, 0.5957, 0.8793], ["O", 0.0507, 0.5145, 0.8081], ["O", 0.3918, 0.8467, 0.7226], ["Sc", 0.5784, 0.2926, 0.7066], ["B", 0.7376, 0.4546, 0.6479], ["N", 0.1295, 0.4869, 0.9185], ["B", 0.1018, 0.4011, 0.7183], ["B", 0.2329, 0.8821, 0.9352], ["O", 0.4964, 0.5115, 0.9662], ["B", 0.3973, 0.1025, 0.8231], ["N", 0.4949, 0.1749, 0.9219], ["N", 0.7769, 0.6861, 0.9157], ["O", 0.6381, 0.9051, 0.6824], ["O", 0.2701, 0.6324, 0.7803], ["B", 0.4275, 0.1102, 0.6453], ["Sc", 0.5763, 0.6753, 0.666], ["B", 0.2631, 0.7702, 0.6449], ["O", 0.3416, 0.469, 0.6737], ["N", 0.048, 0.5068, 0.9624], ["O", 0.5221, 0.1077, 0.827], ["O", 0.5264, 0.7966, 0.8863], ["Sc", 0.6783, 0.1515, 0.9375], ["N", 0.7798, 0.9436, 0.8674], ["N", 0.3422, 0.5321, 0.8838], ["Sc", 0.1714, 0.1687, 0.9405], ["B", 0.7322, 0.9127, 0.8388], ["O", 0.6659, 0.8229, 0.6316], ["B", 0.4424, 0.5857, 0.9525], ["N", 0.4799, 0.0201, 0.6331], ["O", 0.1766, 0.8507, 0.9631], ["O", 0.4063, 0.3757, 0.7145], ["B", 0.3679, 0.1713, 0.7696], ["O", 0.628, 0.2994, 0.9647], ["B", 0.8584, 0.7054, 0.665], ["O", 0.6911, 0.1778, 0.7106], ["O", 0.8059, 0.6357, 0.8644], ["B", 0.4795, 0.6508, 0.8956], ["B", 0.2512, 0.3419, 0.7838], ["B", 0.2746, 0.7942, 0.7067], ["O", 0.977, 0.5331, 0.7509], ["O", 0.9999, 0.4955, 0.6317], ["O", 0.0071, 0.7499, 0.8338], ["O", 0.7695, 0.8285, 0.7334], ["O", 0.1691, 0.8156, 0.7875], ["O", 0.66, 0.827, 0.966], ["B", 0.7129, 0.1607, 0.7395], ["B", 0.1057, 0.7528, 0.6856], ["O", 0.103, 0.3452, 0.8721], ["Sc", 0.6203, 0.0703, 0.6673], ["O", 0.0451, 0.4917, 0.7046], ["O", 0.9922, 0.7262, 0.6695], ["O", 0.3247, 0.6934, 0.6321], ["O", 0.5, 0.6475, 0.926], ["B", 0.9521, 0.7326, 0.8611], ["N", 0.9497, 0.0095, 0.7009], ["N", 0.3327, 0.0642, 0.7917], ["O", 0.7015, 0.4879, 0.726], ["O", 0.5195, 0.9944, 0.9649], ["O", 0.3144, 0.2364, 0.9043], ["O", 0.8556, 0.6685, 0.9628], ["O", 0.2931, 0.0968, 0.8419], ["O", 0.9969, 0.9942, 0.6321], ["O", 0.301, 0.8212, 0.9227], ["B", 0.4293, 0.4892, 0.8671], ["O", 0.0516, 0.2817, 0.694], ["O", 0.4214, 0.8859, 0.7845], ["O", 0.9468, 0.8627, 0.7881], ["N", 0.0203, 0.029, 0.8965], ["O", 0.3449, 0.1587, 0.6312], ["O", 0.5179, 0.7397, 0.7664], ["O", 0.1707, 0.3493, 0.9631], ["O", 0.9943, 0.0056, 0.9633], ["B", 0.8399, 0.8613, 0.7075], ["Sc", 0.57, 0.8358, 0.7253], ["B", 0.4047, 0.748, 0.7769], ["B", 0.7239, 0.6368, 0.8873], ["B", 0.02, 0.5187, 0.9325], ["Sc", 0.8135, 0.8861, 0.9364], ["O", 0.4622, 0.4951, 0.6313], ["N", 0.4407, 0.2007, 0.7425], ["B", 0.3263, 0.4298, 0.6458], ["Sc", 0.4756, 0.8301, 0.9359], ["O", 0.2486, 0.4704, 0.723], ["Sc", 0.9358, 0.3694, 0.6642], ["Sc", 0.9612, 0.6602, 0.7918], ["O", 0.7699, 0.4116, 0.6737], ["O", 0.6735, 0.0359, 0.7531], ["N", 0.6992, 0.9874, 0.9167], ["N", 0.7725, 0.6035, 0.6406], ["O", 0.8296, 0.1797, 0.9651], ["B", 0.3082, 0.9154, 0.7858], ["N", 0.3533, 0.198, 0.9635], ["B", 0.0063, 0.1472, 0.7006], ["O", 0.1962, 0.3511, 0.632], ["N", 0.7461, 0.5876, 0.7784], ["Sc", 0.0079, 0.3302, 0.8317]]}, "definitions": "The barrier for holes is the channel's valence edge less the insulator's, and that for electrons is the insulator's conduction edge less the channel's. By our own rule, the glass's valence edge passes over one filled level for every 20 anions, which in oxides usually puts it 0.2 to 0.7 eV under the highest, and with nitrogen can put it further. Its conduction edge passes over up to as many empty levels that are spread over fewer than ten atoms.", "run_times": ["r²SCAN and HSE06 on the channel's crystal (8 atoms): 8 s on 16 vCPUs (Intel Xeon).", "melt, quench and vibrations of the glass with PET-MAD, 6 runs (129 atoms): 2,625 to 3,085 s each on 4 vCPUs (AMD EPYC).", "r²SCAN relaxation of the glass in the DFT code, 6 runs (129 atoms): 164 to 560 s each on 16 vCPUs (AMD EPYC, Intel Xeon).", "levels of the glass in the DFT code, once with HSE06 and twice with dielectric-dependent PBE0, 6 runs (129 atoms): 253 to 499 s each on 16 vCPUs (AMD EPYC).", "melt and quench of the insulator on the channel with PET-MAD, 10 runs (303 atoms): 609 to 1,856 s each on 16 vCPUs (AMD EPYC, Intel Xeon).", "r²SCAN relaxation of the stack in the DFT code, 10 runs (399 atoms): 213 to 675 s each on 16 vCPUs (Intel Xeon)."]}